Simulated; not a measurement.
{"formula": "Eu3Pd4As4", "space_group": "Pmmm", "property": "electric field gradients and quadrupole couplings", "method": {"name": "r²SCAN", "program": "dft", "known_error": "In our tests on 74 crystals, none a known magnet or with a U, 83 quadrupole couplings lay typically 10% from the measured ones, but small ones can be far off, and in four salts with nearly degenerate d orbitals Fe's Mössbauer splittings were mostly 1.6 to 3 times too large."}, "notes": ["The gradients are for atoms at rest. Vzz is the tensor's principal value of largest size. A coupling is the size of eQVzz/h, for the isotope's tabulated quadrupole moment Q (Stone, IAEA, INDC(NDS)-0833, 2021). A site's number counts its element's sites in the structure's order.", "Spin–orbit coupling is left out, which can move the gradients at and beside Eu. In our tests it moved some heavy elements' by next to nothing, and Bi's in Bi₂Se₃ by over half.", "We haven't compared a gradient at Eu with measurement, so the known error doesn't cover it.", "The gradients are those of the magnetic state, whose order, uneven filling of the orbitals or slight distortion can give a site a gradient or an asymmetry that the structure's symmetry forbids. Where it makes a site's atoms differ, the largest is given. An NQR line leaves out the hyperfine field of that order, which would split it.", "The remaining notes are on the crystal's structure and ground state.", "r²SCAN puts Eu's filled 4f levels too high, which narrows the gap of a compound of divalent Eu or closes it, and its volume can be 5% too small.", "r²SCAN can choose the wrong magnetic order in a metal."], "caution": "Some of these results are doubtful; see the notes after them.", "structure": {"cell": {"a": 4.16, "b": 4.307, "c": 12.764}, "sites": [["Eu", "1a", 0, 0, 0], ["Eu", "2r", 0, 0.5, 0.2987], ["Pd", "1c", 0, 0, 0.5], ["Pd", "1h", 0.5, 0.5, 0.5], ["Pd", "2s", 0.5, 0, 0.1898], ["As", "2s", 0.5, 0, 0.3828], ["As", "2t", 0.5, 0.5, 0.0997]], "relaxed_in": "r²SCAN", "starting_structure": "a calculated one from the Materials Project"}, "values": {"sites": {"Eu1": {"Vzz_1e21_V_per_m2": 3.98, "asymmetry": 0.27, "isotope": "151Eu", "quadrupole_coupling_size_MHz": 86.9, "highest_NQR_line_MHz": 25.7}, "Eu2": {"Vzz_1e21_V_per_m2": 1.28, "asymmetry": 0.24, "isotope": "151Eu", "quadrupole_coupling_size_MHz": 27.9, "highest_NQR_line_MHz": 8.27}, "Pd1": {"Vzz_1e21_V_per_m2": null}, "Pd2": {"Vzz_1e21_V_per_m2": null}, "Pd3": {"Vzz_1e21_V_per_m2": null}, "As1": {"Vzz_1e21_V_per_m2": 4.79, "asymmetry": 0.89, "Vzz_axis": "along c (towards a neighbouring Pd)", "isotope": "75As", "quadrupole_coupling_size_MHz": 36.0, "highest_NQR_line_MHz": 20.2}, "As2": {"Vzz_1e21_V_per_m2": 20.7, "asymmetry": 0.22, "Vzz_axis": "along c (towards a neighbouring As)", "isotope": "75As", "quadrupole_coupling_size_MHz": 156, "highest_NQR_line_MHz": 78.4}}}, "ground_state": {"method": "r²SCAN", "program": "dft", "energy_above_hull_meV_per_atom": 0, "magnetic_order": "antiferromagnetic"}, "notes_on_the_results": {"notes": ["In 10²¹ V/m², Vzz comes out as +4.19 (asymmetry 0.23) at Pd1, +4.98 (asymmetry 0.28) at Pd2 and +13.3 (asymmetry 0.07) at Pd3. That isn't given as a value, since it's what is left of large parts that cancel, on which our codes have disagreed.", "By Löwdin's projections, As1's p orbital along the axis of Vzz holds 1.16 electrons, and the two across it 1.26 each on average; As2's p orbital along the axis of Vzz holds 1.00 electrons, and the two across it 1.34 each on average. These counts move charge from anions to cations, so they compare only between sites with like neighbours, and to about 0.03 electron. In our tests such counts followed large changes of a gradient, but not always those of about 10%.", "At Eu1 and Eu2, a coarser mesh of k-points may change the gradient by up to a quarter, or by 0.04 × 10²¹ V/m² where it is small.", "Where the asymmetry is near 1, Vzz's sign and axis say little."]}, "run_times": {"this_property": ["r²SCAN single point with electric field gradients, 2 runs (22 atoms, spin-polarised): 77 s (192 k-points) and 1.8 min (440 k-points) on 16 vCPUs (AMD EPYC).", "r²SCAN single point (22 atoms, 192 k-points, spin-polarised): 1.9 min on 16 vCPUs (AMD EPYC).", "Together these used 80 vCPU-minutes."]}}